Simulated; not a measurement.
{"formula": "Ca3Ni4Si4", "space_group": "I-43m", "property": "surface energy and work function", "of": {"face": "(2 1 1)", "terminations": ["Si, with 2 Si at 0.35 Å beneath it as cut", "CaNiSi, with 2 Ni at 0.78 Å beneath it as cut"]}, "method": {"name": "r²SCAN on a slab", "program": "dft", "known_error": "In our r²SCAN tests, work functions were 0.2 eV too low on average and up to 0.7 (37 faces of 16 crystals), and five elements' mean surface energies within 21% of measurement; compounds' are untested."}, "notes": ["The slab has no spin, so any moment that Ni would take up at the face is left out.", "The surface stress is rough: in our test on one face of a metal, it went from 0.8 to 1.9 N/m with the mesh and the thickness.", "The slab's two sides differ, so its energy and stress are their means, and any pair of numbers is in the order of the terminations.", "The slab is bare and stoichiometric. A learned potential (PET-OMat) chose its cut and starting positions, from which r²SCAN relaxed it, with its middle held. A reconstruction may have been missed, and no other thickness was tried."], "values": {"mean_surface_energy_J_per_m2": 1.46, "work_function_eV": [3.69, 3.01], "mean_tensile_surface_stress_averaged_over_directions_N_per_m": 0.9, "outer_atoms_move_out_from_slab_middle_A": [{"Si": -0.1}, {"Ca": 0.3, "Ni": -0.23, "Si": 0.0}]}, "structure": {"cell": {"a": 7.15}, "sites": [["Ca", "6b", 0, 0.5, 0.5], ["Ni", "8c", 0.1335, 0.1335, 0.1335], ["Si", "8c", 0.3134, 0.3134, 0.3134]], "relaxed_in": "r²SCAN", "starting_structure": "a calculated one from the Alexandria database", "slab": {"atoms": 44, "thickness_A": 11.7, "surface_cell": {"a": 6.19, "b": 10.11, "gamma": 90.0}}}, "ground_state": {"method": "r²SCAN", "program": "dft", "energy_above_hull_meV_per_atom": 8, "magnetic_order": "none"}, "notes_on_the_results": {"notes": ["The cut breaks 9.6 Ca–Si (2.93 Å), 9.6 Ni–Si (2.23 to 2.35 Å), 8.0 Ca–Ni (2.95 Å), 6.4 Ca–Ca (3.58 Å) and 4.8 Ni–Ni (2.70 Å) bonds per nm², besides 12.8 Ca–Si (3.44 Å) contacts, for the two new faces together.", "Another cut of this face gives 1.38 J/m², as the mean of its two sides."]}, "run_times": {"this_property": ["The learned potential PET-OMat, first guess at the structure, which DFT may not use (11 atoms): 5 s on 4 vCPUs (AMD EPYC).", "The learned potential PET-OMat, screening and relaxations of candidate slabs, 3 runs (at most 112 atoms): from 74 s (1 face) to 3.5 min (7 faces) on 16 vCPUs, summing to 6.1 min.", "r²SCAN relaxation in a fixed cell, 5 runs (cell with vacuum): from 30 s (33 atoms, 36 k-points, 4 steps) to 8.5 min (66 atoms, 18 k-points, 5 steps) on 16 vCPUs, summing to 15 min.", "r²SCAN relaxation in a fixed cell (66 atoms, 24 k-points, cell with vacuum, 5 steps): 8 s on one H100 GPU.", "r²SCAN single point, 8 runs: from 33 s (33 atoms, 81 k-points, cell with vacuum) to 6.3 min (66 atoms, 32 k-points, cell with vacuum) on 16 vCPUs, summing to 18 min.", "r²SCAN single point, 2 runs (11 atoms): 2.0 min (1,053 k-points) and 3.7 min (1,216 k-points) on 4 vCPUs (Intel Xeon).", "r²SCAN single point (22 atoms, 608 k-points): 8 s on one H100 GPU.", "Together these used 11 vCPU-hours and 15 s of an H100.", "These runs were for 6 cuts of its faces together."]}}